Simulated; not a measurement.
{"formula": "RhPd2PtGe2", "space_group": "Pmc2_1", "property": "relaxed structure and formation energy", "method": {"name": "r²SCAN", "program": "our DFT code", "known_error": "On alloys and other crystals with few anions or none in our tests, it missed measured formation enthalpies by 0.05 eV per atom and volumes by 1.5% on average. Its competing phases and elements may have used any of our builds. Put on one zero, their energies agreed within 0.13 meV per atom in nine of ten, but about one magnetic run in fifty ended in another state."}, "notes": ["A learned potential took the relaxation's first steps, and DFT finished it. No distortion of lower symmetry was looked for, except any that an order of spins or orbitals brings, so the crystal may be unstable against one.", "The values with spin–orbit coupling rest on a further run, with no atom moved. All the others leave it out. In our tests on six compounds, our DFT code and VASP differed by 0.01 eV per atom on average in the coupling's effect on the formation energy.", "The hull is built from a list of measured and predicted phases of these elements, in the same method. Most of those were relaxed by a learned potential and then loosely by DFT, which in a few left the potential's cell as it was.", "In our tests the cohesive energies of 22 transition metals missed by 0.4 eV per atom on average, and a compound carries its elements' errors in proportion.", "The states at the Fermi level are averaged over about 0.1 eV.", "A label such as Pd1 counts that element's sites, in the structure's order.", "The formation energy is relative to fcc Rh, fcc Pd (ferromagnetic in r²SCAN, unlike the real metal; the moments lower that metal by about 10 meV per Pd atom), fcc Pt and diamond Ge.", "Our list of phases has no other structure of this formula, so none was compared."], "values": {"formation_energy_eV_per_atom": -0.494, "energy_above_hull_meV_per_atom": 20, "cohesive_energy_eV_per_atom": 5.01, "band_gap_eV": 0.0, "states_at_fermi_level_per_eV_per_atom": 0.24, "unenhanced_sommerfeld_coefficient_mJ_per_K2_per_mol_of_atoms": 0.57, "density_g_per_cm3": 12.2, "volume_Å3_per_atom": 14.88, "magnetic_order": "none", "formation_energy_with_spin_orbit_eV_per_atom": -0.481, "band_gap_with_spin_orbit_eV": 0.0, "states_at_fermi_level_with_spin_orbit_per_eV_per_atom": 0.25, "dimensions_of_bonding": 3, "is_polar": true, "nearest_neighbours_Å": {"Pt–Ge": 2.44, "Pd–Ge": 2.47, "Rh–Ge": 2.49}, "neighbours": {"Rh": "5 Ge (1 at 2.49, 2 at 2.54 and 2 at 2.87 Å), 4 Pt (2 at 2.88 and 2 at 2.97 Å), 2 Pd at 2.97 and 3.10 Å and 2 Rh at 3.16 Å", "Pd1": "4 Ge (1 at 2.47, 1 at 2.51 and 2 at 2.57 Å), 4 Pd (2 at 2.82 and 2 at 2.96 Å), 2 Pt at 2.84 Å and 2 Rh at 2.97 and 3.10 Å", "Pd2": "5 Ge (1 at 2.55, 2 at 2.58 and 2 at 2.91 Å), 6 Pd (2 at 2.82, 2 at 2.96 and 2 at 3.17 Å) and 2 Pt at 2.99 and 3.05 Å", "Pt": "4 Ge (1 at 2.44, 1 at 2.49 and 2 at 2.50 Å), 4 Pd (2 at 2.84, 1 at 2.99 and 1 at 3.05 Å) and 4 Rh (2 at 2.88 and 2 at 2.97 Å)", "Ge1": "6 Pd (4 at 2.47 to 2.58 and 2 at 2.91 Å), 1 Rh at 2.49 Å and 2 Pt at 2.50 Å", "Ge2": "2 Pt at 2.44 and 2.49 Å, 4 Rh (2 at 2.54 and 2 at 2.87 Å) and 3 Pd (1 at 2.55 and 2 at 2.57 Å)"}, "shortest_distances_of_other_pairs_Å": {"Ge–Ge": 3.56, "Pt–Pt": 3.94}, "lowest_mixture_of_other_formulas": [{"formula": "Pd2Ge", "space_group": "P-62m", "share_of_atoms": 0.5, "formation_energy_eV_per_atom": -0.522, "structure_is_from": "the Materials Project"}, {"formula": "RhPtGe", "space_group": "F-43m", "share_of_atoms": 0.5, "formation_energy_eV_per_atom": -0.507, "structure_is_from": "OQMD"}], "energy_above_that_mixture_meV_per_atom": 20}, "structure": {"cell": {"a": 3.937, "b": 7.654, "c": 5.925}, "sites": [["Rh", "2a", 0, 0.0723, 0], ["Pd", "2a", 0, 0.3228, 0.3819], ["Pd", "2b", 0.5, 0.427, 0.0695], ["Pt", "2b", 0.5, 0.1834, 0.6759], ["Ge", "2a", 0, 0.36, 0.8029], ["Ge", "2b", 0.5, 0.1284, 0.2622]], "relaxed_in": "r²SCAN", "before_relaxation": {"source": "a calculated one from the Alexandria database", "space_group": "Pmc2_1", "cell": {"a": 4.002, "b": 7.736, "c": 5.898}, "sites": [["Rh", "2a", 0, 0.0682, 0], ["Pd", "2a", 0, 0.3209, 0.3816], ["Pd", "2b", 0.5, 0.4313, 0.0725], ["Pt", "2b", 0.5, 0.1848, 0.6798], ["Ge", "2a", 0, 0.3602, 0.809], ["Ge", "2b", 0.5, 0.1289, 0.26]]}}, "notes_on_the_results": {"notes": ["No lower state came from starting with parallel or opposed spins.", "Its electrons could fill whole bands, but these overlap the next by at least 1.92 eV."]}, "run_times": {"relaxation_and_ground_state": ["The learned potential PET-MAD, first guess at the structure, which DFT may not use (12 atoms): 12 s on 4 vCPUs (AMD EPYC).", "Our DFT code, r²SCAN single point, 8 runs (12 atoms): from 20 s (200 k-points, light settings) to 53 s (500 k-points) on 4 vCPUs (AMD EPYC), summing to 4.1 min.", "Our DFT code, r²SCAN single point, 5 runs (spin-polarised, light settings): from 13 s (12 atoms, 200 k-points) to 39 s (24 atoms, 90 k-points) on 16 vCPUs (AMD EPYC), summing to 2.3 min.", "Our DFT code, r²SCAN relaxation (12 atoms, 224 k-points, 6 steps): 19 s on 16 vCPUs (AMD EPYC).", "Our DFT code, r²SCAN single point with band energies (12 atoms, 240 k-points, bands at 230 k-points): 28 s on 16 vCPUs (AMD EPYC).", "Our DFT code, r²SCAN single point with density of states (12 atoms, 108 k-points, 864-point k-mesh for the density of states): 14 s on 16 vCPUs (AMD EPYC).", "Our DFT code, r²SCAN+SOC single point with density of states (12 atoms, 108 k-points, 864-point k-mesh for the density of states): 61 s on 16 vCPUs (AMD EPYC).", "Together these used 86 vCPU-minutes."]}}